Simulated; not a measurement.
{"formula": "YVO2(SeO3)2", "space_group": "Aem2", "property": "large polarons", "method": {"name": "r²SCAN, by Fröhlich's model and Feynman's solution of it, from the band masses, the Born charges and the vibrations at Γ", "program": "dft", "known_error": "In our tests on six simple semiconductors and halides, the electrons' coupling lay within 20% of the value that follows from measurements in five (listed by Devreese, arXiv:cond-mat/0004497) and was half of it in CuCl (whose measured phonon we took from memory), and holes, edges of d or f bands and compounds of Pb, Bi or Po weren't tested."}, "notes": ["Spin–orbit coupling is left out. Where an edge is made of the levels of Se, other than s levels, it can change that carrier's mass severalfold, and the other values change with the mass.", "Masses are in electron masses, at the polar phonons' energy from each band edge, and α is the Fröhlich coupling. The model leaves out short-range forces, which can trap a carrier whatever its α.", "Here k is in the reciprocal vectors of the cell that is given.", "The remaining notes are on the crystal's structure and ground state.", "The gap in r²SCAN is typically 20 to 30% too narrow, by our tests."], "caution": "Some of these results are doubtful; see the notes after them.", "structure": {"cell": {"a": 10.58, "b": 7.255, "c": 8.055}, "sites": [["Y", "4a", 0, 0, 0], ["V", "4b", 0.5, 0, 0.0095], ["Se", "4c", 0.2021, 0.25, 0.311], ["Se", "4c", 0.2738, 0.25, 0.8523], ["O", "4b", 0.5, 0, 0.2079], ["O", "4c", 0.1229, 0.25, 0.9269], ["O", "4c", 0.1375, 0.25, 0.5093], ["O", "4c", 0.4664, 0.25, 0.4711], ["O", "8d", 0.1122, 0.0697, 0.2433], ["O", "8d", 0.3242, 0.0626, 0.9665]], "relaxed_in": "r²SCAN", "starting_structure": "a measured one from the Crystallography Open Database"}, "values": {"electron_frohlich_coupling": null, "electron_polaron_binding_meV": null, "electron_polaron_mass_m_e": null, "hole_frohlich_coupling": null, "hole_polaron_binding_meV": null, "hole_polaron_mass_m_e": null, "mean_longitudinal_polar_phonon_meV": null}, "ground_state": {"method": "r²SCAN", "program": "dft", "energy_above_hull_meV_per_atom": 14, "magnetic_order": "none"}, "notes_on_the_results": {"notes": ["A vibration at Γ is imaginary, at 415i cm⁻¹, so the crystal would distort. That vibration's kinetic energy is 52% V and 47% O.", "ε∞ is 4.65. What follows is for the undistorted crystal, and leaves out any vibration that stays imaginary with the long wave's own field. By the others, 1/ε∞ − 1/ε₀, as a mean over directions, is 0.227. The longitudinal polar modes that screen most lie between 13 and 103 meV. One mean stands for them only roughly. Of all this, only ε∞ counts as a value.", "Electrons, at the zone-boundary point k = (0, 0, 1): the conductivity mass is 2.6, and α uses ⟨√m⟩² = 5.6. Summed over the polar modes, α is 8.00, and with a mean phonon of 50 meV the length √(ħ/2mω) is 3.7 Å. The polaron is bound by 489 meV, and its mass is 3700. With the band's anisotropy, the coupling is taken to add to the polaron's mass as α = 17.03 would in a round band. By direction and band, the masses run from about 0.89 to 41 or more, so one mass stands for them only roughly. The polaron's binding and mass are unsure, since so strongly coupled a carrier may well trap itself and hop, which a large polaron's model doesn't describe. None of these numbers for the electrons counts as a value, since the crystal would distort.", "Holes, at Γ: the conductivity mass is 1.8, and α uses ⟨√m⟩² = 2.7. Summed over the polar modes, α is 6.44, and with a mean phonon of 48 meV the length √(ħ/2mω) is 5.4 Å. The polaron is bound by 349 meV, and its mass is 68. With the band's anisotropy, the coupling is taken to add to the polaron's mass as α = 8.23 would in a round band. By direction and band, the masses run from about 1.0 to 48 or more, so one mass stands for them only roughly. The polaron's binding and mass are unsure, since so strongly coupled a carrier may well trap itself and hop, which a large polaron's model doesn't describe. None of these numbers for the holes counts as a value, since the crystal would distort.", "With so narrow a calculated gap, ε∞ and a light band's mass can be far off, and the polarons' values with them."]}, "run_times": {"this_property": ["r²SCAN DFPT Γ-point phonons, permittivity and Born charges with their ground state (24 atoms, 72 k-points, further k-points of its own for the field's response): 3.1 min on 16 vCPUs (AMD EPYC).", "r²SCAN single point with band energies, 2 runs (24 atoms, 48 k-points, bands at 56 k-points): 19 to 28 s each on 16 vCPUs (AMD EPYC).", "Together these used 62 vCPU-minutes."]}}